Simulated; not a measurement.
{"material": "perovskite BaZrO₃, as a (111) film at +2% biaxial strain", "wanted": "its permittivity, soft modes and gap, as a capacitor's dielectric", "series": ["perovskite BaMO₃, as a (111) film at +2% biaxial strain: M changes", "perovskite BaZrO₃, as a (hkl) film at +2% biaxial strain: the film's plane changes", "perovskite AZrO₃, as a (111) film at +2% biaxial strain: A changes", "perovskite BaZrO₃, as a (111) film under biaxial strain: the strain changes"], "method": "Plane-wave PAW DFT in VASP 6.6.1 (a patched build, r10), at 0 K and without spin, in a neutral periodic cell, Ba₄Zr₄O₁₂. It has a cutoff of 600 eV, mostly the GW potentials, a correction for Pulay stress, and 16 k-points, moved a quarter of a step off Γ. The learned potential PET-MAD searched for distortions from 33 shaken starts, and PBEsol relaxed its lowest 2 minima and went on from the lowest. Each functional relaxed the atoms and the lattice itself, and went on downhill wherever a vibration at Γ was unstable, alone or with a strain, whose stiffness was taken from the learned potential. So only distortions with this cell's period were tried. The film is a bulk cell with no surfaces, which can stretch and shear out of its plane. Its strain is counted from the stress-free cell's lattice in the same functional, made cubic at its own volume, and is positive in tension. Force constants are by central differences: along all 57 directions in PBEsol, and along the soft and polar ones (15 in r²SCAN+rVV10 and 17 in the LDA) in the others, with PBEsol's between the rest. Optical permittivities and Born charges are by perturbation theory, which VASP doesn't have for meta-GGAs. So each permittivity that is labelled r²SCAN+rVV10 has that functional's structure and forces, but PBEsol's optical part and Born charges on that structure. For fields of 1 MV/cm, the atoms are relaxed at fixed strain under the field's forces on their zero-field Born charges, with the symmetry that the field leaves. Gaps are on a finer mesh through Γ. A hybrid's is for the r²SCAN+rVV10 structure, as PBEsol's gap there plus the hybrid's change from it on a coarse mesh. The dielectric-dependent hybrid is PBE0 with its share of exact exchange set to 1 over PBEsol's mean optical permittivity there.", "definitions": "Permittivities are relative and at fixed strain, for one domain with classical ions at 0 K, and have no part from moving walls, hopping defects or carriers. a, b and c are the conventional axes of the ideal perovskite structure, as this cell deforms them. Where it shears them, values along a, b and c are along the three perpendicular directions that lie nearest to them. A mean is a third of the trace. A numerical range is for every force constant being 0.1 eV/Å² stiffer or softer, and a permittivity is given as over a value where a direction that carries a dipole is too flat to resolve. The permittivity between two fields is the change in electric displacement over the change in field, each applied to the relaxed cell. An axis's soft mode is the lowest transverse vibration that gives at least a tenth of the ions' permittivity along it, or else the one that gives most. Where several give about a tenth, a slight change in the forces can change which that is. Even with no strain, a film's plane can split equal vibrations, and so their share. A negative frequency is an imaginary one. A polar distortion is one that allows a polarisation which the ions on their ideal sites wouldn't, and may be only a dopant's off-centring. Shifts are from the nearest ideal sites, less the anions' mean shift. Their polarisation has no part from the electrons, and includes that of the atoms that move around a dopant or vacancy, which isn't ferroelectricity. Space groups hold within 0.012 Å, and coordinations are Hoppe's effective ones. A cell's framework is the bonds of the cations on Zr's sites, up to 1.3 times each one's mean length. The cell counts as its phase while it keeps most of the ideal framework's bonds, gains few others, and keeps roughly its shape, so it may be tilted, distorted, or rebuilt around a dopant.", "known_errors": ["Against measurements, where the first method is judged by marks that were set beforehand. In these checks alone, a cell with any polar distortion counts as having a 1/ε of 0, since none of the measured crystals is ferroelectric.", "1/ε of zirconates, hafnates, scandates and like perovskites at room temperature, in r²SCAN+rVV10, PBEsol and the LDA: 22 values are off by a mean 10%, 13% and 11%, or with signs −2.5%, −8% and −2.3% (mark 20%). That passes.", "1/ε between undoped oxides or their axes, in r²SCAN+rVV10, PBEsol and the LDA: 20 changes are off by 23%, 24% and 26% of their mean size (mark 50%); the sign is right in 20, 20 and 20 of 20 (mark 80%). That passes. Scored again afterwards, with each polar cell's own permittivity: 20 changes are off by 24%, 26% and 26% of their mean size; the sign is right in 20, 19 and 20 of 20.", "Anatase's soft mode under strain, with no measurement on strained rutile, in r²SCAN+rVV10, PBEsol and the LDA: 3 changes are off by 113%, 121% and 62% of their mean size (mark 50%); the sign is right in 3, 3 and 3 of 3 (mark 100%). That misses.", "The permittivity in a field has no check against measurements for such oxides.", "Undoped oxides' soft modes at room temperature, in r²SCAN+rVV10, PBEsol and the LDA: 11 values are off by a mean 17%, 27% and 15%, or with signs −14%, −27% and −9% (mark 15%). That misses.", "Lattice constants from rutile to RuO₂, IrO₂ and SnO₂, in r²SCAN+rVV10, PBEsol and the LDA: 6 changes are off by 10%, 17% and 16% of their mean size (mark 20%); the sign is right in 6, 6 and 6 of 6 (mark 100%). That passes.", "Undoped oxides' lattice constants at room temperature, in r²SCAN+rVV10, PBEsol and the LDA: 12 values are off by a mean 0.2%, 0.3% and 1.2%, or with signs −0.2%, −0.3% and −1.2% (mark 0.5%). That passes.", "Undoped oxides' optical permittivity, which for the first method is PBEsol's on its structure, in r²SCAN+rVV10, PBEsol and the LDA: 7 values are off by a mean 15%, 16% and 15%, or with signs 15%, 16% and 15% (mark 10%). That misses.", "Undoped oxides' gaps, mostly optical ones, in HSE06, the dielectric-dependent hybrid, r²SCAN+rVV10, PBEsol and the LDA: 18 values are off by a mean 8%, 6%, 29%, 42% and 40%, or with signs −2.6%, 3.0%, −29%, −42% and −40% (mark 10%); 11 changes are off by 38%, 20%, 38%, 48% and 43% of their mean size (mark 50%); the sign is right in 10, 11, 10, 9 and 10 of 11 (mark 80%). That passes.", "A ferroelectric cell's permittivity is that of one frozen domain. So a dopant or strain that makes it more polar can lower it here, and yet raise it at room temperature, by bringing the Curie point nearer. No such permittivity has a check against measurements.", "A finer k-mesh moved a soft mode's force constant by up to 0.1 eV/Å² in rutile, anatase and SrTiO₃, which is about 3% of a permittivity of 100, and 30% of one of 1,000. Equivalent axes can differ by as much. Four cases were repeated whole on finer meshes, which moved their gaps by under 1%.", "In the first 63 repeats in Quantum ESPRESSO, with other potentials, PBEsol's 1/ε differed by a median 3%. Soft crystals differed more: KTaO₃'s permittivity was about 330 here and 2,500 there, and BaO's 109 and 75.", "The learned potential slightly favours polar forms. Of the first 135 cells that were searched again from another seed, two ended lower, by 1 and 4 meV per formula unit. "], "static_permittivity_normal_to_the_film": {"r²SCAN+rVV10": 49.8, "PBEsol": 62.4, "LDA": 54.7}, "static_permittivity_along_a_b_c": {"r²SCAN+rVV10": [62.4, 62.4, 62.4], "PBEsol": [71.7, 71.7, 71.7], "LDA": [57.2, 57.2, 57.2]}, "mean_static_permittivity": {"r²SCAN+rVV10": 62.4, "PBEsol": 71.7, "LDA": 57.2}, "principal_static_permittivities": {"r²SCAN+rVV10": [49.8, 68.7, 68.7], "PBEsol": [62.4, 76.4, 76.4], "LDA": [54.7, 58.5, 58.5]}, "optical_permittivity_along_a_b_c": {"PBEsol on the r²SCAN+rVV10 structure": [4.95, 4.95, 4.95], "PBEsol": [4.95, 4.95, 4.95], "LDA": [4.94, 4.94, 4.94]}, "normal to the film": {"static_permittivity's_numerical_range": {"r²SCAN+rVV10": [48.2, 51.6], "PBEsol": [59.6, 65.5], "LDA": [52.5, 57.0]}, "permittivity_between_fields_of_±1_MV_per_cm": {"r²SCAN+rVV10": 49.5, "PBEsol": 61.9, "LDA": 53.8}, "polarisation_gained_in_each_field_uC_per_cm2": {"r²SCAN+rVV10": [4.3, 4.3], "PBEsol": [5.39, 5.39], "LDA": [4.68, 4.68]}, "energy_stored_in_each_field_J_per_cm3": {"r²SCAN+rVV10": [2.13, 2.13], "PBEsol": [2.68, 2.68], "LDA": [2.3, 2.3]}}, "soft_mode_along_a_b_c_per_cm": {"r²SCAN+rVV10": [92, 92, 92], "PBEsol": [89, 89, 89], "LDA": [101, 101, 101]}, "its_share_of_the_ions'_permittivity": {"r²SCAN+rVV10": [0.44, 0.44, 0.44], "PBEsol": [0.44, 0.44, 0.44], "LDA": [0.37, 0.37, 0.37]}, "the_cell's_lowest_and_highest_optical_vibration_per_cm": {"PBEsol": [49, 760]}, "gap_eV": {"r²SCAN+rVV10": 3.47, "PBEsol": 3.03, "LDA": 3.08, "HSE06": 4.47, "dielectric-dependent hybrid": 4.78}, "dielectric-dependent_hybrid's_share_of_exact_exchange": 0.202, "space_group": {"r²SCAN+rVV10": "R-3c", "PBEsol": "R-3c", "LDA": "R-3c"}, "a_b_c_A": {"r²SCAN+rVV10": [4.231, 4.231, 4.231], "PBEsol": [4.214, 4.214, 4.214], "LDA": [4.18, 4.18, 4.18]}, "angles_deg": {"r²SCAN+rVV10": [91.3, 91.3, 91.3], "PBEsol": [91.3, 91.3, 91.3], "LDA": [91.4, 91.4, 91.4]}, "volume_per_formula_unit_A3": {"r²SCAN+rVV10": 75.69, "PBEsol": 74.75, "LDA": 72.95}, "mean_polar_shift_of_Zr_along_a_b_c_A": {"r²SCAN+rVV10": [0.0, 0.0, 0.0], "PBEsol": [0.0, 0.0, 0.0], "LDA": [0.0, 0.0, 0.0]}, "mean_angle_at_the_anions_that_join_octahedra_deg": {"r²SCAN+rVV10": 176.8, "PBEsol": 172.1, "LDA": 170.4}, "as_a_film": {"normal_along_a_b_c": [0.58, 0.58, 0.58], "mean_stress_in_the_plane_GPa": {"r²SCAN+rVV10": 6.0, "PBEsol": 5.7, "LDA": 5.9}, "energy_over_the_stress-free_cell_meV_per_formula_unit": {"r²SCAN+rVV10": 56.0, "PBEsol": 50.9, "LDA": 50.5}}, "what_explains_them_in_r²SCAN+rVV10": {"by_element": {"Ba": {"mean_bond_A": 2.986, "shortest_bond_A": 2.956, "coordination": 11.9, "largest_shift_A": 0.0, "mean_PBEsol_born_charge_along_a_b_c_e": [2.73, 2.73, 2.73]}, "Zr": {"mean_bond_A": 2.116, "shortest_bond_A": 2.116, "coordination": 6.0, "largest_shift_A": 0.0, "mean_PBEsol_born_charge_along_a_b_c_e": [6.11, 6.11, 6.11]}, "O": {"largest_shift_A": 0.06, "mean_PBEsol_born_charge_along_a_b_c_e": [-2.95, -2.95, -2.95]}}, "framework's_bonds": {"ideal": 24, "lost": 0, "new": 0}, "valence_edge": {"over_the_mean_potential_at_the_oxygen_cores_eV": 121.73, "elements'_shares": {"O": 0.99}}, "conduction_edge": {"over_the_mean_potential_at_the_oxygen_cores_eV": 125.2, "elements'_shares": {"Zr": 0.88, "Ba": 0.08}}}, "changes": {"from": "perovskite BaZrO₃, as a (111) film at 0% biaxial strain", "1000 over the static permittivity normal to the film": {"r²SCAN+rVV10": -0.6, "PBEsol": -2.6, "LDA": -2.6, "methods_agree_on_the_sign": "yes"}, "1000 over the mean static permittivity": {"r²SCAN+rVV10": -4.5, "PBEsol": -4.0, "LDA": -2.9, "methods_agree_on_the_sign": "yes"}, "the permittivity between fields of ±1 MV/cm normal to the film": {"r²SCAN+rVV10": 0.9, "PBEsol": 7.2, "LDA": 6.1, "methods_agree_on_the_sign": "too close to tell"}, "the gap, in eV": {"r²SCAN+rVV10": -0.27, "PBEsol": -0.22, "LDA": -0.2, "HSE06": -0.28, "dielectric-dependent hybrid": -0.29, "methods_agree_on_the_sign": "yes"}}, "r²SCAN+rVV10_structure": {"cell_A": [[4.183, 4.183, -0.095], [4.278, -4.278, 0.0], [0.094, 0.094, -8.461]], "fractional_positions": {"Ba": "0.0000 0.9999 0.5000; 0.0000 0.0001 0.0000; 0.5000 0.5001 0.5000; 0.5000 0.4999 0.0000", "Zr": "0.0000 0.5000 0.7500; 0.0000 0.5000 0.2500; 0.5000 0.0000 0.7500; 0.5000 0.0000 0.2500", "O": "0.0000 0.5102 0.5000; 0.0000 0.4898 0.0000; 0.2454 0.2454 0.7449; 0.5000 0.9898 0.5000; 0.2546 0.2546 0.2551; 0.5000 0.0102 0.0000; 0.2546 0.7454 0.7551; 0.2454 0.7546 0.2449; 0.7454 0.2546 0.7449; 0.7546 0.7546 0.7551; 0.7546 0.2454 0.2551; 0.7454 0.7454 0.2449"}}, "run_times": ["a search with the learned potential PET-MAD, 2 runs (20 atoms): 70 to 83 s each on 16 vCPUs (AMD EPYC, Intel Xeon).", "PBEsol relaxation in VASP, 7 runs (20 atoms): 161 to 1,376 s each on 16 vCPUs (AMD EPYC, Intel Xeon).", "PBEsol forces on displaced atoms in VASP, 3 runs (20 atoms): 678 to 1,215 s each on 16 vCPUs (AMD EPYC).", "r²SCAN+rVV10 relaxation in VASP, 4 runs (20 atoms): 387 to 1,271 s each on 16 vCPUs (AMD EPYC, Intel Xeon).", "PBEsol permittivity and Born charges by perturbation theory in VASP, 3 runs (20 atoms): 601 to 961 s each on 16 vCPUs (AMD EPYC).", "r²SCAN+rVV10 forces on displaced atoms in VASP, 5 runs (20 atoms): 714 to 1,099 s each on 16 vCPUs (AMD EPYC, Intel Xeon).", "r²SCAN+rVV10 relaxation under constant forces in VASP, 2 runs (20 atoms): 441 to 1,476 s each on 16 vCPUs (AMD EPYC).", "r²SCAN+rVV10 levels on a fine mesh in VASP (20 atoms): 440 s on 16 vCPUs (AMD EPYC).", "PBEsol relaxation under constant forces in VASP (20 atoms): 164 s on 16 vCPUs (Intel Xeon).", "PBEsol levels on a fine mesh in VASP, 3 runs (20 atoms): 147 to 198 s each on 16 vCPUs (AMD EPYC, Intel Xeon).", "LDA relaxation in VASP, 2 runs (20 atoms): 208 to 296 s each on 16 vCPUs (AMD EPYC).", "LDA forces on displaced atoms in VASP, 3 runs (20 atoms): 228 to 806 s each on 16 vCPUs (AMD EPYC).", "LDA permittivity and Born charges by perturbation theory in VASP (20 atoms): 667 s on 16 vCPUs (AMD EPYC).", "LDA relaxation under constant forces in VASP (20 atoms): 262 s on 16 vCPUs (AMD EPYC).", "LDA levels on a fine mesh in VASP (20 atoms): 168 s on 16 vCPUs (AMD EPYC).", "HSE06 single point in VASP, 2 runs (20 atoms): 317 to 375 s each on 32 vCPUs (AMD EPYC).", "dielectric-dependent hybrid single point in VASP (20 atoms): 449 s on 32 vCPUs (AMD EPYC)."]}